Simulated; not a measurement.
{"material": "amorphous Si₅₄Al₂₅B₁₄Ti₇ oxide", "nominal_atomic_percent": {"Al": 8.91, "B": 4.99, "O": 64.35, "Si": 19.25, "Ti": 2.5}, "how_its_cells_were_made": "The learned potential PET-MAD-S 1.6 cooled 6 melts of about 100 atoms (starting temperature 4200 to 4500 K) at 120 K/ps, with its pressure corrected to DFT's, to 45% of their starting temperature, and then to 300 K in a few ps. VASP, in r²SCAN+rVV10 without spin, then relaxed each glass's atoms and volume at 0 K. Springs kept the hot anions from pairing. So fast a quench leaves more disorder than a real glass has, and the composition may really crystallise or unmix.", "cell": "Number 3 of 6. One cell's values scatter about the glass's.", "atoms_in_the_cell": {"Al": 9, "B": 5, "O": 65, "Si": 20, "Ti": 2}, "structure": {"method": "A learned potential's quench, last relaxed in r²SCAN+rVV10 by our DFT code.", "cubic_cell_side_angstrom": 11.322, "positions_angstrom": {"Al": [[2.58, 1.22, 11.17], [2.31, 0.84, 3.08], [0.42, 4.8, 5.44], [1.95, 6.19, 7.06], [7.53, 7.85, 3.47], [1.95, 9.53, 7.23], [1.11, 3.23, 8.14], [3.74, 7.31, 8.71], [4.83, 1.43, 1.15]], "B": [[0.04, 2.8, 3.41], [5.41, 5.95, 10.27], [1.32, 6.62, 10.04], [10.47, 10.37, 4.72], [10.27, 1.95, 1.47]], "O": [[1.29, 7.92, 6.58], [10.86, 0.38, 10.04], [0.86, 4.76, 7.18], [10.57, 9.19, 5.49], [1.99, 5.56, 5.15], [4.87, 10.54, 8.31], [7.05, 9.31, 4.28], [7.01, 10.3, 9.72], [4.23, 1.4, 6.83], [6.76, 9.01, 0.69], [5.43, 8.24, 6.09], [8.81, 7.8, 10.88], [10.32, 2.83, 2.49], [5.24, 6.98, 9.39], [5.87, 0.25, 0.45], [3.16, 0.81, 1.47], [3.68, 6.65, 7.03], [4.51, 4.89, 10.21], [4.13, 6.67, 4.43], [11.07, 2.96, 9.17], [0.93, 8.06, 3.85], [6.28, 2.97, 6.34], [1.18, 2.13, 3.2], [1.13, 2.06, 11.2], [1.85, 6.55, 11.28], [10.69, 0.66, 1.67], [9.95, 0.53, 7.58], [9.84, 10.35, 3.53], [9.9, 2.35, 0.21], [6.54, 4.11, 4.04], [7.14, 9.87, 7.02], [5.3, 10.83, 5.42], [2.95, 8.97, 8.66], [0.02, 6.87, 9.76], [6.37, 6.03, 11.25], [9.03, 10.17, 0.89], [3.88, 4.09, 3.93], [2.63, 3.42, 8.97], [0.03, 9.38, 1.65], [2.17, 6.48, 8.92], [2.4, 8.41, 1.75], [0.93, 1.96, 6.91], [6.36, 6.9, 2.63], [5.23, 4.7, 1.82], [8.3, 4.59, 6.05], [1.68, 10.53, 3.28], [10.82, 6.43, 5.48], [8.73, 7.99, 2.23], [11.14, 3.59, 4.51], [5.22, 2.94, 8.72], [2.82, 10.5, 6.19], [2.43, 5.85, 2.51], [8.99, 6.92, 7.91], [2.78, 0.02, 9.9], [10.06, 9.39, 8.94], [4.28, 6.93, 0.95], [11.04, 0.19, 5.22], [5.89, 5.59, 6.14], [5.37, 2.26, 2.52], [4.02, 2.35, 11.0], [6.7, 0.98, 7.92], [3.44, 1.01, 4.36], [0.66, 10.67, 7.72], [4.61, 9.56, 10.67], [8.13, 7.08, 4.95]], "Si": [[3.9, 0.28, 5.67], [10.58, 10.87, 8.73], [6.5, 10.74, 8.24], [5.58, 2.04, 7.44], [4.06, 3.42, 9.72], [5.66, 6.19, 1.4], [0.03, 0.68, 6.72], [6.76, 4.29, 5.62], [5.27, 3.73, 3.1], [6.28, 9.58, 5.63], [11.05, 1.99, 10.44], [3.11, 5.5, 3.93], [10.21, 10.49, 1.93], [1.29, 9.15, 2.64], [3.8, 10.22, 9.46], [8.35, 8.68, 0.85], [2.72, 6.91, 1.29], [0.21, 7.93, 5.26], [6.09, 10.15, 11.09], [4.87, 6.78, 5.86]], "Ti": [[9.74, 7.66, 9.38], [8.95, 6.26, 6.19]]}}, "density": {"method": "The volume that VASP's r²SCAN+rVV10 gave after the learned potential's quench.", "known_error": "It was 4% from the measured density (root mean square) in 45 oxide glasses and dense films.", "g_per_cm3": 2.28}, "thermal_conductivity": {"method": "Calculated by the harmonic theory of Allen and Feldman, in r²SCAN+rVV10 without spin, by our plane-wave PAW DFT code. That relaxed the cell's atoms again at its volume, to 0.003 eV/Å, and found its force constants by perturbation theory, at 500 eV and Γ. They were interpolated to 4×4×4 wavevectors, with the long-ranged forces of the Born charges. A mode's diffusivity sums its couplings to the others by the heat flux, and we gave that sum's delta function a Gaussian's standard deviation of 1.5 meV, which is four spacings of the lower half of the modes. The modes have Bose–Einstein statistics, and the structure is frozen at every temperature. Anharmonicity, the long free paths of sound waves, any electrons' heat and a film's interfaces are left out.", "known_error": "It usually reads low, and it failed its check on films. For about 55 bulk oxide glasses at room temperature, it gave a median 0.8 of the measured value, and 0.65 to 1.1 for eight in ten. About a quarter of those were measured as diffusivities, which we multiplied by our own heat capacities. For 19 oxide and nitride films the median was 0.8 too, but that range was 0.5 to 1.6, and it predicted the changes between one laboratory's films no better than assuming none. In–Zn and In–Ga–Zn oxides read 0.45 to 0.75, and no oxide of Hf or Zr could be checked. Other temperatures are nearly unchecked, and the cold values can be much lower still, as Si₃N₄'s was at 100 K.", "at_300_k_w_per_m_k": 0.794, "along_x_y_and_z_at_300_k_w_per_m_k": [0.545, 0.829, 1.01], "by_temperature_w_per_m_k": {"100 K": 0.394, "150 K": 0.551, "200 K": 0.659, "250 K": 0.736, "300 K": 0.794, "400 K": 0.872, "500 K": 0.921, "600 K": 0.953}}, "dielectric_response": {"method": "Perturbation theory in r²SCAN+rVV10 by our DFT code, on a shifted 2×2×2 mesh, with the ions' part from the harmonic modes at Γ. One soft mode can dominate that part in a cell.", "known_error": "These weren't themselves checked against measurements. In 356 oxide cells both constants were a median 2% above those of a method in VASP, whose static constant erred by about 25% against measured oxides. That one was 1.6 to 1.8 times too high for five of nine films with much La or Zr, and only 0.4 to 0.6 of the four highest measured constants, those of Nb₂O₅, SrTa₂O₆, LaLuO₃ and a bismuth borate.", "electronic_dielectric_constant": 2.29, "static_dielectric_constant": 4.41, "mean_born_charges_e": {"Al": 2.69, "B": 2.31, "O": -1.65, "Si": 3.18, "Ti": 3.9}}, "run_times": ["r²SCAN+rVV10 relaxation, perturbation theory with a field and Allen–Feldman sums in our DFT code (101 atoms): 513 s on 16 vCPUs (AMD EPYC)."]}